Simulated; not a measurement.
{"formula": "C13H11Cl2NO4", "space_group": "P-1", "property": "spin–orbit splittings at the band edges", "method": {"name": "r²SCAN with spin–orbit coupling", "program": "dft", "known_error": "In our tests on 11 semiconductors with no atom heavier than tellurium, r²SCAN's split-off energies were typically 5% under the measured ones (in Carrier and Wei, arXiv:cond-mat/0403409), while its gaps are usually too narrow, and its spin splittings have had only one test against measurement (Sakano et al., arXiv:1205.3005)."}, "notes": ["The bands, and so the gap, were made self-consistent with spin–orbit coupling, with no atom moved.", "The crystal has an inversion, which with time reversal keeps every level twofold, so no band's spins are split.", "Coordinates of k are in the reciprocal axes of the conventional cell."], "caution": "The crystal's structure or ground state is in some doubt; see the notes after the results.", "values": {"r²SCAN_gap_without_the_coupling_eV": 1.52, "r²SCAN_gap_with_the_coupling_eV": 1.52, "valence_top_at": "near k = (0.42, 0.08, 0.42)", "conduction_bottom_at": "zone-boundary point k = (0, 0.5, −0.5)", "valence_spin_splitting_meV": 0, "valence_spin_splitting_coefficient_α_eV_Å": 0, "conduction_spin_splitting_meV": 0, "conduction_spin_splitting_coefficient_α_eV_Å": 0}, "structure": {"cell": {"a": 4.965, "b": 11.137, "c": 11.502, "alpha": 96.21, "beta": 92.48, "gamma": 91.08}, "sites": [["C", "2i", 0.0064, 0.1596, 0.2385], ["C", "2i", 0.0352, 0.285, 0.2833], ["C", "2i", 0.0463, 0.3316, 0.8651], ["C", "2i", 0.1684, 0.1107, 0.1543], ["C", "2i", 0.2041, 0.3185, 0.7578], ["C", "2i", 0.2575, 0.3624, 0.235], ["C", "2i", 0.2535, 0.8721, 0.3852], ["C", "2i", 0.2782, 0.3838, 0.5731], ["C", "2i", 0.3764, 0.186, 0.1007], ["C", "2i", 0.4038, 0.2342, 0.7398], ["C", "2i", 0.4131, 0.3073, 0.1468], ["C", "2i", 0.4622, 0.7783, 0.3645], ["C", "2i", 0.4707, 0.2985, 0.5505], ["H", "2i", 0.0017, 0.5451, 0.3131], ["H", "2i", 0.0322, 0.7564, 0.1165], ["H", "2i", 0.0987, 0.8434, 0.4415], ["H", "2i", 0.121, 0.6077, 0.1433], ["H", "2i", 0.1608, 0.8946, 0.3031], ["H", "2i", 0.1776, 0.3664, 0.9403], ["H", "2i", 0.2203, 0.4477, 0.5126], ["H", "2i", 0.2924, 0.9789, 0.0547], ["H", "2i", 0.3456, 0.9556, 0.4301], ["H", "2i", 0.426, 0.7064, 0.5309], ["H", "2i", 0.4507, 0.1777, 0.8087], ["O", "2i", 0.1033, 0.6656, 0.6409], ["O", "2i", 0.1543, 0.9961, 0.1137], ["O", "2i", 0.2806, 0.4699, 0.278], ["O", "2i", 0.4996, 0.1336, 0.0187], ["N", "2i", 0.1487, 0.3906, 0.6735], ["Cl", "2i", 0.2374, 0.9271, 0.7045], ["Cl", "2i", 0.3437, 0.6076, 0.9121]], "relaxed_in": "r²SCAN+rVV10", "starting_structure": "a measured one from the Crystallography Open Database"}, "ground_state": {"method": "r²SCAN+rVV10", "program": "dft", "energy_above_hull_meV_per_atom": 276, "magnetic_order": "none"}, "notes_on_the_results": {"notes": ["Without the coupling, neither edge is a threefold level that lies clear of the other bands, so no split-off energy is given.", "The remaining notes are on the crystal's structure and ground state.", "In our tests on crystals of molecules, so narrow a gap in r²SCAN+rVV10 was typically 25 to 40% narrower than HSE06's, which may itself be too narrow."]}, "run_times": {"this_property": ["r²SCAN single point, 2 runs (62 atoms): 12 s (16 k-points) and 22 s (72 k-points) on 16 vCPUs (Intel Xeon).", "r²SCAN single point with band energies, 2 runs (62 atoms, 16 k-points): 36 s (bands at 81 k-points) and 41 s (bands at 83 k-points) on 16 vCPUs (Intel Xeon).", "r²SCAN+SOC single point with band energies (62 atoms, 16 k-points, with a search for the band edges over many further k-points): 19 s on 16 vCPUs (AMD EPYC).", "Together these used 35 vCPU-minutes."]}}